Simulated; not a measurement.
{"formula": "BiB3O6", "space_group": "C2", "property": "the electronic and static permittivities, Born charges and optical vibrations at Γ", "method": {"name": "the dielectric response, starting from the crystal as relaxed in RPBE", "program": "our DFT code", "run_in": "RPBE", "as_run": ["Our DFT code calculated the response to a field and the vibrations at Γ by perturbation theory in RPBE, for the relaxed crystal."], "by_quantity": ["birefringence: RPBE, of the electrons alone, at long wavelengths; in size", "refractive index: RPBE, of the electrons alone, at long wavelengths"], "in_general": "Perturbation theory gives the electronic permittivity and, except in most magnets, the Born charges. Where it can't take the ground state's functional, another stands in. Harmonic vibrations give the ions' part. Against measurements, r²SCAN's electronic permittivity was typically 5% off (HSE06's 2%), at worst 31% high or 66% low, and the top frequency 3%. Across 120 crystals, r²SCAN's static permittivity was typically 4% off below 20, and 21% above. Our DFT code gives the electrons' response and force constants. A repeat uses VASP. Our own scripts take slopes where runs give only forces or Berry phases, impose symmetry and sum rules, find the modes, and apply Gonze and Lee's formulas."}, "notes": ["Our DFT code calculated the response to a field and the vibrations at Γ by perturbation theory in RPBE, for the relaxed crystal."], "structure": {"cell": {"a": 6.852, "b": 5.798, "c": 6.821, "beta": 103.86}, "sites": [["Bi", "2a", 0, 0, 0], ["B", "2b", 0, 0.799, 0.5], ["B", "4c", 0.2527, 0.6209, 0.3066], ["O", "4c", 0.0939, 0.9521, 0.6782], ["O", "4c", 0.1572, 0.6513, 0.4563], ["O", "4c", 0.2185, 0.7349, 0.1221]], "relaxed_in": "RPBE", "starting_structure": "a measured one from the Crystallography Open Database"}, "values": {"electronic_permittivity": 3.24, "static_permittivity": 8.3, "refractive_index": 1.799, "birefringence": 0.182, "lowest_optical_vibration_at_Γ_in_cm⁻¹": 105, "highest_vibration_at_Γ_without_the_longitudinal_shift_in_cm⁻¹": 1420, "highest_vibration_at_Γ_with_the_longitudinal_shift_in_cm⁻¹": 1463}, "notes_on_the_results": {"notes": ["Electronic permittivity ε∞, with the ions held: 3.01 along b, and from 3.03 to 3.67 in the plane of a and c, with a mean of 3.24. Well below the gap and above the vibrations, the mean gives a refractive index of 1.799, and the birefringence is 0.182.", "Born charges in e, as means over directions: Bi +4.02 (principal values +3.47, +3.59 and +5.00), B1 +2.91 (principal values +2.67, +2.75 and +3.32), B2 +2.15 (principal values +0.63, +2.74 and +3.07), O1 −2.01 (principal values −2.98, −2.37 and −0.70), O2 −1.73 (principal values −3.21, −1.23 and −0.76), O3 −1.86 (principal values −3.26, −1.77 and −0.56).", "Static permittivity, with the ions free and the cell held: 5.76 along b, and from 6.77 to 12.3 in the plane of a and c, with a mean of 8.27. Of the 5.03 that the ions add to the mean, 1.39 comes from the vibration at 164 cm⁻¹ (kinetic energy 55% O, 34% Bi and 11% B), 0.96 from that at 125 cm⁻¹ (51% O, 33% Bi and 16% B) and 0.44 from that at 105 cm⁻¹ (89% O). The polar vibrations' mean frequency, weighted by what each adds and taken over inverse squares, is 171 cm⁻¹.", "Optical vibrations at Γ, without the longitudinal shift, run from 105 to 1420 cm⁻¹, and number 27. The lowest one's kinetic energy is 89% O, and the highest one's 67% B and 33% O. With the field that a long polar wave brings, the highest frequency in any direction is 1463 cm⁻¹."]}, "run_times": {"this_calculation": ["Our DFT code, RPBE DFPT Γ-point phonons, permittivity and Born charges with their ground state (10 atoms, 75 k-points, 144-point k-mesh for the field's response in a reduced basis): 42 s on 16 vCPUs (AMD EPYC)."]}}